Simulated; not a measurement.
{"formula": "Pd4Cu", "space_group": "I4/mmm", "property": "magnetic ordering temperature, exchange couplings and magnons", "method": {"name": "r²SCAN linear response, with a classical Monte Carlo", "program": "The DFT code and UppASD 6.0.2"}, "notes": ["The spins are turned slightly, with all the electrons free to relax, and the energy is mapped on E = −Σ J e·e over pairs of unit vectors, so a positive J favours parallel spins.", "The Curie–Weiss temperature is much rougher than an ordering temperature, and can have the wrong sign where couplings compete.", "A coupling's neighbours are the number of such pairs that an atom of its first site has, on average.", "An element's sites are numbered as they come in the structure."], "caution": "Some of these results are doubtful; see the notes after them.", "structure": {"cell": {"a": 2.758, "c": 18.775}, "sites": [["Pd", "4e", 0, 0, 0.1978], ["Pd", "4e", 0, 0, 0.4077], ["Cu", "2a", 0, 0, 0]], "relaxed_in": "r²SCAN", "starting_structure": "a calculated one from the Alexandria database"}, "values": {"curie_temperature_K": 222, "mean_field_temperature_K": 298, "curie_weiss_temperature_K": 298, "model_keeps_the_order": true, "magnon_bandwidth_meV": 390, "spin_wave_stiffness_meV_Å2": 525, "exchange_stiffness_pJ_per_m": 3.2, "mean_spins_with_what_they_induce_μB": {"Pd1": 0.55}, "chief_couplings": [{"pair": "Pd1–Pd1", "distance_Å": 2.76, "neighbours": 8, "J_meV": 7.46}, {"pair": "Pd1–Pd1", "distance_Å": 3.9, "neighbours": 4, "J_meV": 3.11}, {"pair": "Pd1–Pd1", "distance_Å": 4.78, "neighbours": 8, "J_meV": -0.3}, {"pair": "Pd1–Pd1", "distance_Å": 5.52, "neighbours": 4, "J_meV": 1.55}, {"pair": "Pd1–Pd1", "distance_Å": 6.17, "neighbours": 4, "J_meV": 0.62}, {"pair": "Pd1–Pd1", "distance_Å": 6.17, "neighbours": 8, "J_meV": -0.4}, {"pair": "Pd1–Pd1", "distance_Å": 9.25, "neighbours": 4, "J_meV": 0.21}]}, "ground_state": {"method": "r²SCAN", "program": "dft", "energy_above_hull_meV_per_atom": 4, "magnetic_order": "ferromagnetic", "kind_of_order_is_decided_in_this_method": false}, "notes_on_the_results": {"notes": ["In this calculation it is a metal. The moment on Pd2 (0.18 μB) counts as induced, and not as a spin. Induced moments are by Hirshfeld's partitioning.", "All of one atom's couplings add up to: Pd1 +76.9 meV. The model fades them out between 12 and 24 Å, and each sum is of the faded ones, though the chief couplings are given whole.", "In the model this order is stable against every small turn, so no spiral, canting or other order lies lower.", "Moments this small change their size as they turn, which the model leaves out, so the temperatures may be wrong by a factor of two or more.", "The magnons are from linear spin-wave theory without anisotropy. Their stiffness is the geometric mean of three principal values that run from 400 to 600 meV Å². The higher magnons would be broadened by the electrons' spin flips. The model holds these small moments at a fixed size, so its magnons may be far off.", "The response is on a k-mesh of 1,323 points, with a smearing of 0.1 eV.", "A metal's distant couplings converge slowly. In our test on 142 metals of up to 16 atoms, by the force theorem, a k-mesh 1.5 times as fine, with the couplings faded out by 36 Å, changed the mean-field temperature by a median 1%. It changed those stiffnesses and magnon speeds that we would give as values by a median 3%, and one in ten by over 14%, and it reversed the order's stability against small turns in 9 of the metals.", "The remaining notes are on the crystal's structure and ground state.", "The magnetic order is undecided, since the lowest states are too close to rank with confidence. DFT often gives a metal weak moments that the real one lacks, so this one's may not be real."]}, "run_times": {"this_property": ["r²SCAN single point (5 atoms, 200 k-points, spin-polarised, light settings): 6 s on 4 vCPUs (AMD EPYC).", "r²SCAN single point with exchange couplings (5 atoms, 1,323 k-points, spin-polarised): 2.6 min on 8 vCPUs (Intel Xeon).", "UppASD, classical Heisenberg Monte Carlo temperature scan with the model's ground state and spin waves (2 spins and 1,676 couplings per cell, supercells of some thousands of spins): 5.2 min on 4 vCPUs (AMD EPYC).", "Together these used 42 vCPU-minutes."]}}